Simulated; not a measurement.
{"formula": "K3(S2O7)(HSO4)", "space_group": "P2_1/c", "property": "effective masses", "method": {"name": "r²SCAN without spin–orbit coupling or phonons, as the bare bands' conductivity masses, averaged over each edge's carriers at 300 K", "program": "The DFT code and BoltzTraP2 26.3.1", "known_error": "We have no test on bands as narrow as its holes', whose masses depend strongly on the functional, and whose real carriers often hop as small polarons, while in our tests the electrons' masses of 12 semiconductors were 8% off HSE06's."}, "notes": ["A carrier's mass is the harmonic mean over directions.", "The distance to the next band is the least at one k-point, among the states within 0.1 eV of the edge.", "A density-of-states mass gives the effective density of states at 300 K, and can lie under the conductivity mass where a band isn't parabolic.", "Values are capped at 50 mₑ. A heavier mass is only rough, and the interpolation's noise can make it far too light.", "Coordinates of k are in the reciprocal axes of the conventional cell.", "The remaining notes are on the crystal's structure and ground state.", "The gap in r²SCAN is typically 20 to 30% too narrow, by our tests."], "values": {"electron_mass_mₑ": 0.62, "electron_masses_by_direction_mₑ": {"along b": 0.54, "at 2° from c": 0.65, "at 2° from the normal to the bc plane": 0.69}, "electron_density_of_states_mass_mₑ": 0.61, "effective_density_of_conduction_states_at_300_K_per_cm3": 1.2e+19, "conduction_bottom_at": "Γ", "distance_to_the_next_conduction_band_eV": 0.65, "hole_mass_mₑ": 40, "hole_masses_by_direction_mₑ": {"along b": 18, "along c": "over 50", "normal to the bc plane": "over 50"}, "hole_density_of_states_mass_mₑ": 13, "effective_density_of_valence_states_at_300_K_per_cm3": 1.2e+21, "valence_top_at": "zone-boundary point k = (0.5, 0, 0)", "distance_to_the_next_valence_band_eV": 0.0}, "structure": {"cell": {"a": 13.286, "b": 8.186, "c": 9.677, "beta": 96.89}, "sites": [["K", "4e", 0.0608, 0.0782, 0.2684], ["K", "4e", 0.3124, 0.1149, 0.6486], ["K", "4e", 0.3305, 0.6401, 0.7904], ["H", "4e", 0.5052, 0.5896, 0.4006], ["S", "4e", 0.1019, 0.7288, 0.0111], ["S", "4e", 0.2087, 0.0289, 0.947], ["S", "4e", 0.4883, 0.2507, 0.4193], ["O", "4e", 0.0012, 0.6798, 0.9516], ["O", "4e", 0.1089, 0.5933, 0.4318], ["O", "4e", 0.1119, 0.7331, 0.6585], ["O", "4e", 0.1708, 0.1579, 0.8527], ["O", "4e", 0.1827, 0.6264, 0.971], ["O", "4e", 0.2242, 0.075, 0.093], ["O", "4e", 0.2909, 0.5643, 0.4011], ["O", "4e", 0.3922, 0.1699, 0.3759], ["O", "4e", 0.4234, 0.6482, 0.0884], ["O", "4e", 0.4863, 0.2097, 0.0791], ["O", "4e", 0.497, 0.0918, 0.8487]], "relaxed_in": "r²SCAN", "starting_structure": "a measured one from the Crystallography Open Database"}, "ground_state": {"method": "r²SCAN", "program": "dft", "energy_above_hull_meV_per_atom": 1, "magnetic_order": "none"}, "notes_on_the_results": {"notes": ["The valence band comes within 0.02 eV of its top at Γ too.", "Holes, whose edge lies at the zone-boundary point k = (0.5, 0, 0): 17.8 mₑ along b, 54 along c and 3700 normal to the bc plane, with a harmonic mean of 40.1. Their band comes within 0.02 eV of that edge at Γ, where the gap counts as direct. Their density-of-states mass, with all bands and valleys, is 12.9 mₑ. At the edge's own wavevector, the next band lies 0.06 eV lower. Among the states within 0.1 eV of the edge, that vertical distance falls to zero."]}, "run_times": {"this_property": ["r²SCAN single point with band energies, 5 runs (72 atoms, 12 k-points): from 38 s (bands at 22 k-points) to 5.0 min (bands at 320 k-points) on 16 vCPUs (AMD EPYC), summing to 12 min.", "BoltzTraP2, band interpolation and Boltzmann transport (72 atoms, 16 bands, 298 irreducible k-points): 4 s on 4 vCPUs (Intel Xeon).", "Together these used 3.2 vCPU-hours."]}}